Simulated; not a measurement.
{"formula": "Ca2Si", "space_group": "Pnma", "property": "point defect", "of": {"defect": "Mg on Ca's site", "site": ["Ca", "4c", 0.1537, 0.25, 0.5751]}, "method": {"name": "r²SCAN supercell at one k-point, searched from several starting structures in PBEsol, corrected for its size, and set against HSE06's band edges", "program": "VASP 6.6.1, with our DFT code for the band edges and the permittivity, and pydefect 0.10.1 for the correction", "known_error": "This sort of defect wasn't checked systematically, but donors' levels deeper than 0.1 eV were 0.4 eV from measured ones on average, and anion vacancies' 0.6 eV; formation energies were 0.5 eV off for Schottky and Frenkel pairs, nearly all in halides, and a like calculation of neutral oxygen vacancies was 0.8 eV off."}, "notes": ["An electron that might trap itself beside it wasn't sought. Places off the site weren't searched at a charge of 0, and so small an ion may lie lower at one. Only the nearest neighbours are listed, so longer bonds may be left out."], "caution": "Some of these results are doubtful; see the notes after them.", "values": {"host_band_gap_eV": 0.71, "stable_charges": [0], "transition_levels": [], "formation_energy_with_fermi_level_at_valence_band_top_eV": {"0": 0.21}, "formation_energy_with_fermi_level_in_mid_gap_eV": 0.21, "growth_for_these_energies": {"favours_the_defect": "most", "chemical_potentials_from_elements_at_0_K_eV": {"Mg": -0.26, "Ca": -0.39}, "in_equilibrium_with": ["solid CaMgSi from the Materials Project"]}}, "structure": {"cell": {"a": 7.619, "b": 4.815, "c": 9.007}, "sites": [["Ca", "4c", 0.0194, 0.25, 0.1776], ["Ca", "4c", 0.1537, 0.25, 0.5751], ["Si", "4c", 0.2534, 0.25, 0.8958]], "relaxed_in": "r²SCAN", "starting_structure": "a calculated one from the Materials Project"}, "ground_state": {"method": "r²SCAN", "program": "our DFT code", "energy_above_hull_meV_per_atom": 0, "magnetic_order": "none"}, "notes_on_the_results": {"notes": ["Charges from +2 to −2 were calculated, in a supercell of 48 atoms whose images lie 11.8 Å apart. There, at one mean-value k-point, away from Γ, VASP relaxed 14 defect structures with PBEsol, and then, with r²SCAN, the best at each charge that the defect held. A relaxation stops, often at its first step in the second functional, once it is predicted to gain under 4 meV more in the first or 8 meV in the second, and that gain is counted. One that runs out of steps may have up to 50 meV left. The size correction (after Kumagai and Oba) uses a static permittivity of 23 to 27 by axis, from our DFT code's perturbation theory with r²SCAN. That functional gives this crystal a direct gap of only 0.54 eV, so the permittivity is a rough one, from a coarse k-mesh that avoids the points of high symmetry. Of two sites it is on the one that is lowest at a charge of 0, by 0.56 eV in PBEsol. Its other charges were started only there, and on another site its levels may differ.", "Aligned by the mean electrostatic potential, HSE06's valence-band top lies 0.10 eV below r²SCAN's, and its conduction-band bottom 0.07 eV above r²SCAN's, whose gap is 0.54 eV with the supercell's settings. Unless it is said below, a deep level stays put while those edges move, so its depth changes by that edge's shift.", "The defect is neutral at every Fermi level, with no level in the gap.", "At a charge of 0, it has 4 Si at 2.87 to 2.95 Å and 7 Ca at 3.43 to 3.55 Å, where Ca had 4 Si at 2.98 to 3.06 Å and 7 Ca at 3.54 to 3.62 Å.", "The remaining notes are on the crystal's structure and ground state.", "At its size, the gap in r²SCAN is typically 20 to 40% too narrow, by our tests, and can be under half the real one."]}, "run_times": {"this_property": ["Our DFT code, r²SCAN single point (12 atoms, 45 k-points): 7 s on 4 vCPUs (AMD EPYC).", "Our DFT code, HSE06 single point with band energies (12 atoms, 54 k-points, bands at 2 k-points): 88 s on 16 vCPUs (AMD EPYC).", "Our DFT code, r²SCAN single point with band energies (12 atoms, 72 k-points, bands at 4 k-points): 14 s on 4 vCPUs (AMD EPYC).", "Our DFT code, r²SCAN DFPT permittivity and Born charges with their ground state (12 atoms, 45 k-points): 2.3 min on 16 vCPUs (AMD EPYC).", "Our DFT code, r²SCAN DFPT Γ-point phonons with their ground state (12 atoms, 45 k-points): 6.8 min on 16 vCPUs (AMD EPYC).", "pydefect, finite-size charge corrections, 12 runs: 2 to 3 s each on 4 vCPUs, summing to 30 s.", "Its runs, timed or not, include those on the perfect crystal, and any on an element, but not those behind its hull of competing phases."]}}